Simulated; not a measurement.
{"property": "XPS core-level shifts at a defect", "host": "zinc-blende GaP", "formula": "GaP", "space_group": "F-43m", "defect": "Ag on a site of Ga", "symbol": "Ag_Ga(-2)", "charge": -2, "series": ["Core-level shifts of the host's atoms around a guest on a site of Ga in zinc-blende GaP"], "method": "Every value is calculated by DFT, and not measured, in the plane-wave PAW program VASP 6.6.1. The cell has 216 sites, on a lattice from r²SCAN in our DFT code, with one mean-value k-point, a cutoff of 410 eV, a finer grid for the density than usual and the PAW files Ag, Ga_GW and P_GW. The Ga that gets a hole has Ga_d_GW instead, whose d shell is in the valence, both with the hole and without, but not in the relaxation or the table of atoms. The start is the lowest state of this charge in an earlier search of many sites, shapes and spins, in r²SCAN and HSE06. Its relaxation is in the meta-GGA r²SCAN, as a closed shell. That state's bonds, charges and core levels are used to choose at most three atoms, within 5.5 Å of the defect. On that structure, r²SCAN, the screened hybrid HSE06 and the GGA PBEsol give each one's binding energy as the difference of two total energies (ΔSCF), without and with a whole core hole. Its electron leaves the cell, the valence electrons relax, and the atoms and the other core electrons are held. The hole has no spin, and there is no spin–orbit coupling. Such an energy holds a constant of the PAW file, so only its shift is given, from a reference in the same supercell. Our own code aligns each cell with the perfect one by its far atoms' core levels, and takes out the potential of a charged defect's images, as Kumagai and Oba's point charges (Phys. Rev. B 89, 195205) in the crystal's calculated static permittivity. Bader charges are from critic2, with the smooth valence density summed in the whole density's basins, so they can differ from all-electron ones. The warm-ups start from neutral atoms' density, which in a charged cell draws a harmless warning from VASP's mixer (BRMIX).", "definitions": "A positive shift is to a higher binding energy. It's that between two peaks of one sample, with one Fermi level, in the limit of few defects. A defect that moves the Fermi level also moves all the peaks together, which isn't counted. A charged defect's own potential is counted, with no screening by free carriers or by a nearby defect of the other sign. The initial-state part is from the Kohn–Sham core level in the ground state, and the screening part is the rest, which is negative where the electrons screen the hole better than at the reference. The final state is the one that an SCF with a closed shell reached, and there are no satellites, widths or intensities. Few atoms lie beside a dilute defect, so a shift doesn't show that its peak could be seen. A small v is a vacancy.", "lab_check": "This method missed its lab check, whose mark was a mean miss of 25%. On 36 shifts of a host's atom with one or two known bonds changed, r²SCAN's mean miss was 0.63 eV, or 56% of the measured shifts' mean size (59% in HSE06 and 52% in PBEsol). Of the 34 that were measured at 0.3 eV or more, it gave 33 the right sign and 1 almost no shift, but it gave the smaller shift of Si–H in silicon the wrong sign. All are lines of O, C, Si, Ge or As, so no metal's line was checked, and none was measured at a lone defect in a bulk crystal. They are of the same bond at a surface, at an interface or in a film, where its strain, screening and charge differ. Our shift was too large in 13 of the 14 where our defect was charged (mostly O–H), and too small in 15 of the 22 where it was neutral. On 6 shifts between two forms of a guest, mostly in heavily doped or implanted samples, r²SCAN's mean miss was 2.55 eV (89%), with every sign right. Most of that miss is from two shifts in SiO₂ between forms of opposite charge, which it made about 2.5 times too large.", "known_error": "In our tests in r²SCAN, a cell about twice as large moved 35 shifts at 16 charged defects by a mean 0.02 eV (1.5% of their mean size) and at most 0.08, and 12 shifts at 6 neutral ones by a mean 0.04 eV (6%) and at most 0.15, at a deep defect in silicon. A cutoff of 600 eV with harder PAW files for the light elements moved 20 shifts by a mean 0.01 eV (0.7%). Like atoms' core levels in the perfect cells differ by up to 0.04 eV, and mostly by under 0.01, so a shift of under 0.1 eV means little. Searching 47 defects again, with three times the random moves, found a state that was over 0.1 eV lower at 5 of their 154 stable charges (3%), all in oxides.", "notes": ["Ag's own line isn't given, as this defect is the reference for Ag's other forms in this crystal.", "With one k-point, atoms that should be alike beside a deep defect in silicon can differ in their places and shifts, and the most shifted of them is the one given. This host has shown the same error.", "In our tests on a few gas molecules, the frozen core of this PAW file for P made P 2p shifts about 8% larger than all-electron ΔSCF's in PySCF."], "lines": [{"line": "P 2p", "atom": "P5", "which": "the P whose bonds the defect changes most, or one of several such, which is on or near a site of its own, 2.4 Å from the nearest part of the defect", "neighbours_in_r²SCAN": "3 Ga at 2.30 to 2.31 Å and 1 Ag at 2.43 Å", "Bader_charge_in_r²SCAN_e": -0.72, "against": "the line of P in the perfect crystal", "shift_eV": {"r²SCAN": -1.14, "HSE06": -1.17, "PBEsol": -1.05}, "agreement_between_methods": "The three methods agree on the sign. They span 0.12 eV, or 11% of their mean size.", "parts_in_r²SCAN_eV": {"initial_state": -1.17, "screening": 0.03}, "alignment_and_images_included_in_r²SCAN_eV": -0.41, "reference_sites_in_r²SCAN": [{"neighbours": "4 Ga at 2.36 Å", "Bader_charge_e": -0.8}]}, {"line": "Ga 2p", "atom": "Ga13", "which": "of the Ga at and around the defect, the one with the largest initial-state shift, which is on or near a site of its own, 3.8 Å from the nearest part of the defect", "neighbours_in_r²SCAN": "4 P at 2.30 to 2.38 Å", "Bader_charge_in_r²SCAN_e": 0.79, "against": "the line of Ga in the perfect crystal", "shift_eV": {"r²SCAN": -0.69, "HSE06": -0.7, "PBEsol": -0.66}, "agreement_between_methods": "The three methods agree on the sign. They span 0.04 eV, or 6% of their mean size.", "parts_in_r²SCAN_eV": {"initial_state": -0.68, "screening": -0.01}, "alignment_and_images_included_in_r²SCAN_eV": -0.39, "reference_sites_in_r²SCAN": [{"neighbours": "4 P at 2.36 Å", "Bader_charge_e": 0.8}]}], "structure_in_r²SCAN": {"shape": "One Ag lies on a 4-fold site of Ga, with 4 P at 2.42 to 2.43 Å.", "largest_force_eV_per_Å": 0.02, "triplet_above_the_closed_shell_at_this_structure_and_k_point_eV": 1.73, "nearest_and_most_shifted_atoms": {"columns": "atom, x, y and z (Å from the defect's middle), Bader charge (e), and initial-state shift (eV; Ga 2p and P 2p) from its own site in the perfect crystal, or for one of the defect's own atoms from its reference. The initial-state shifts of Ga are rough here, with the d shell frozen, which has moved them by up to 0.6 eV, or more than their size", "rows": ["Ag1 0.000 0.000 0.000 +0.08 –", "P2 -1.397 1.399 -1.398 -0.72 -1.15", "P3 -1.398 -1.401 1.401 -0.72 -1.16", "P4 1.400 -1.402 -1.399 -0.72 -1.17", "P5 1.402 1.400 1.402 -0.72 -1.17", "Ga6 -2.716 0.043 -2.716 +0.79 -0.71", "Ga7 -2.715 2.717 -0.042 +0.79 -0.71", "Ga8 -0.042 2.717 -2.716 +0.79 -0.71", "Ga9 2.720 -0.049 -2.716 +0.79 -0.71", "Ga10 -2.716 -2.721 0.049 +0.79 -0.71", "Ga11 -2.717 -0.048 2.721 +0.79 -0.71", "Ga12 2.719 -2.719 -0.044 +0.79 -0.71", "Ga13 -0.045 -2.719 2.720 +0.79 -0.71", "Ga14 2.720 0.045 2.720 +0.79 -0.71", "Ga15 0.049 2.718 2.722 +0.79 -0.71", "Ga16 0.048 -2.722 -2.718 +0.79 -0.71"]}, "primitive_cell_Å": ["2.7260 -2.7260 0.0000", "-2.7260 0.0000 -2.7260", "2.7260 2.7260 0.0000"], "supercell_matrix": [[-3, -6, -3], [-3, 0, 3], [-3, 0, -3]], "nearest_image_Å": 16.4}, "run_times": ["r²SCAN relaxation in VASP, with core levels and a triplet's single point (216 atoms): 1,099 s on 16 vCPUs (Intel Xeon).", "r²SCAN relaxation of the perfect cell in VASP, with core levels (216 atoms): 505 s on 16 vCPUs (AMD EPYC).", "r²SCAN single point in VASP, and its Bader charges in critic2, 2 runs (216 atoms): 787 to 823 s each on 16 vCPUs (AMD EPYC).", "r²SCAN single points without a core hole and with each, in VASP, from a semilocal warm-up, 4 runs (216 atoms): 912 to 1,165 s each on 16 vCPUs (AMD EPYC, Intel Xeon).", "HSE06 single point without a core hole, in VASP, from a semilocal warm-up, 4 runs (216 atoms): 1,871 to 2,382 s each on 16 vCPUs (AMD EPYC, Intel Xeon).", "HSE06 single point with a core hole, in VASP, from a semilocal warm-up, 4 runs (216 atoms): 1,848 to 2,790 s each on 16 vCPUs (AMD EPYC, Intel Xeon).", "PBEsol single points without a core hole and with each, in VASP, from a semilocal warm-up, 4 runs (216 atoms): 366 to 1,138 s each on 16 vCPUs (AMD EPYC).", "PBEsol single point without a core hole, in VASP, from a semilocal warm-up (216 atoms): 176 s on 16 vCPUs (Intel Xeon)."]}